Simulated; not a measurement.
{"material": "amorphous HfSiO₄", "defect": "interstitial C", "method": "These results are calculated by density functional theory, in the hybrid HSE06 unless a key names another functional. The film is modelled by 6 periodic cells, with no surface, which were chosen from 8 for a low energy, a wide gap and few dangling bonds. First the learned potential PET-MAD-S 1.6 quenched them from the melt at about 70 K/ps, with springs to keep hot anions from pairing. r²SCAN then aged each by keeping whichever of over 100 local disturbances lowered it, and r²SCAN+rVV10 relaxed it to zero stress. Plain r²SCAN then relaxed its atoms once more. Each site is a random hollow of a cell. The film only relaxes about the defect, and isn't melted or annealed with it, so an impurity that was there during growth may be bonded otherwise. The search can move the defect by a bond or more, and to another place at each charge. Our plane-wave PAW DFT code relaxed each charge at fixed volume and spin, first in r²SCAN (500 eV) from distorted starts and from the neighbouring charges' structures, and then in HSE06 (450 eV) from the best of those, at Γ. Spin–orbit coupling and zero-point motion are left out. Charged cells have Kumagai and Oba's correction, and vertical levels that of Gake et al., both in our own code, with the film's dielectric constants from perturbation theory in r²SCAN, at Γ in one to three of its cells.", "known_error": "In our tests, mostly on vacancies, H and main-group guests in oxides and nitrides, a site's thermodynamic level in HSE06 moved by 0.05 eV in VASP at the same structures (root mean square), by 0.2 in a cell four times as large, and by 0.2 with 60% more starts, which moved a mean of six sites by 0.1. Most hardly moved, and a few by 1 eV or more. Those starts moved HSE06's vertical levels by 0.4 eV, and formation energies in both HSE06 and r²SCAN by 0.2, apart from two sites in Si₃N₄. Where we compared them, HSE06's gaps of such cells lay from about 1.5 eV under measured ones (SiO₂ and AlN) to about 1 over (Nb₂O₅), so whether a level near an edge is in a real film's gap isn't settled.", "check_against_measurements": "In HSE06, eleven vertical levels in amorphous oxides were 0.9 eV from measured absorption, photoemission and detrapping energies (root mean square), which misses our bar of 0.6, though an absorption also has the attraction that these leave out. The error in a change was 1.2 eV, against 2.1 for predicting none. HSE06's thermodynamic levels in two silicate glasses failed against redox potentials in melts: under 80% of pairs were in order, and changes were worse than predicting none. A melt compensates each charge and these cells don't, and the errors follow the defect's charge, by about 1 eV for each unit.", "definitions": "A level is the Fermi level at which two relaxed charges are equal in energy, whatever barrier lies between them. A vertical level keeps the atoms of its first charge, and has no attraction between electron and hole. Each method's edges are its own highest filled and lowest empty levels of the same cell with nothing added. They can be tail states, and they and the film's own traps can lie on the miscoordinated atoms that a fast quench leaves. U is the level at which a charge gains an electron less that at which it loses one. It is given only at sites where every carrier is on or beside the defect, and the spin on the C changes in both steps with no bond between anions made or broken, so its mean needn't be the difference of the mean levels. A carrier counts as spread if under about half of it lies in a sphere of 15 atoms' volume. So small a cell can't hold a shallow, hydrogen-like state. A state with no unpaired electron is spin-restricted. Each method has its own state of each charge, which is the lowest that it found, except that one with a spread carrier has to be 0.7 eV lower to count, and one with a carrier trapped elsewhere 0.5 eV. Charges that weren't tried can be lower, as the film itself can trap further carriers. A bond is any contact within 0.45 Å of the covalent radii's sum that no third atom bridges at over 80°. Formation energies have the Fermi level at the method's own valence edge, and exchange atoms with graphite. They leave out what the glass itself gained, where undoing the defect shows a gain. If the C held all the change, its formal valence would be the charge. An atom's spin or share is that in its Voronoi cell.", "charges_tried": ["+3", "+2", "+1", "0", "−1", "−2", "−3"], "charges_left_out_as_too_large_for_the_cell": ["+4", "−4"], "site": "3 of 6", "place_angstrom": [5.24, 1.96, 1.4], "the_host_cells_atoms_by_number_of_bonds_in_r2scan": {"Hf": {"5": 3, "6": 9, "7": 6}, "O": {"2": 35, "3": 35, "4": 2}, "Si": {"4": 18}}, "structure_before_relaxing_made_from_the_r2scan_host": {"lattice_angstrom": [[11.518, -0.113, 0.34], [-0.113, 11.461, 0.199], [0.34, 0.199, 11.289]], "positions_angstrom": {"Hf1": [7.66, 9.2, 2.18], "Hf2": [6.88, 6.23, 3.73], "Hf3": [9.66, 10.24, 7.6], "Hf4": [7.88, 3.55, 4.8], "Hf5": [10.28, 5.76, 9.98], "Hf6": [1.87, 8.16, 2.47], "Hf7": [10.61, 1.58, 5.61], "Hf8": [9.3, 8.92, 10.45], "Hf9": [7.27, 6.75, 11.38], "Hf10": [7.3, 0.22, 5.04], "Hf11": [2.53, 3.62, 5.85], "Hf12": [1.2, 1.51, 1.29], "Hf13": [2.42, 6.29, 8.42], "Hf14": [11.29, 7.45, 7.28], "Hf15": [5.84, 5.38, 6.86], "Hf16": [1.48, 0.86, 7.5], "Hf17": [9.59, 0.59, 2.69], "Hf18": [4.98, 1.98, 6.75], "O19": [6.54, 9.59, 6.0], "O20": [5.34, 0.03, 6.17], "O21": [5.98, 5.49, 8.83], "O22": [7.21, 1.67, 10.68], "O23": [5.86, 9.75, 2.57], "O24": [10.62, 7.07, 11.47], "O25": [10.53, 7.1, 2.91], "O26": [0.44, 6.56, 8.76], "O27": [6.72, 6.99, 5.91], "O28": [11.37, 9.42, 6.47], "O29": [9.76, 3.47, 5.84], "O30": [6.53, 2.09, 5.36], "O31": [7.47, 4.14, 2.76], "O32": [2.27, 10.68, 8.38], "O33": [4.5, 3.94, 6.6], "O34": [4.78, 9.69, 8.24], "O35": [9.92, 5.5, 7.9], "O36": [4.1, 11.14, 3.84], "O37": [10.92, 6.75, 5.5], "O38": [9.6, 9.0, 1.24], "O39": [0.94, 3.48, 1.36], "O40": [8.79, 10.44, 9.35], "O41": [4.07, 6.64, 6.83], "O42": [8.59, 7.06, 9.86], "O43": [3.47, 5.2, 9.66], "O44": [3.64, 10.18, 10.57], "O45": [4.86, 0.98, 9.79], "O46": [3.94, 9.11, 5.83], "O47": [4.98, 6.28, 3.23], "O48": [0.95, 9.36, 3.75], "O49": [2.9, 8.11, 9.14], "O50": [2.88, 7.24, 4.4], "O51": [5.47, 6.03, 11.29], "O52": [6.28, 4.71, 4.91], "O53": [9.72, 2.86, 8.24], "O54": [4.51, 0.02, 1.01], "O55": [0.67, 8.42, 0.95], "O56": [7.76, 8.18, 4.07], "O57": [0.88, 2.35, 5.79], "O58": [3.36, 9.27, 2.07], "O59": [7.47, 6.99, 1.95], "O60": [11.11, 0.34, 1.5], "O61": [1.78, 7.71, 6.72], "O62": [3.01, 4.6, 4.2], "O63": [3.63, 1.87, 4.95], "O64": [3.06, 2.02, 7.4], "O65": [8.87, 5.54, 4.36], "O66": [5.37, 3.51, 10.48], "O67": [1.83, 4.95, 7.04], "O68": [8.08, 4.77, 0.2], "O69": [8.18, 10.69, 3.71], "O70": [2.5, 6.3, 2.16], "O71": [0.56, 1.94, 8.87], "O72": [9.82, 1.42, 10.4], "O73": [8.67, 0.18, 6.36], "O74": [10.49, 8.63, 8.75], "O75": [10.81, 3.91, 10.33], "O76": [2.63, 1.03, 11.13], "O77": [8.84, 8.62, 6.59], "O78": [10.95, 2.26, 3.45], "O79": [10.83, 11.32, 4.65], "O80": [7.52, 8.84, 11.43], "O81": [8.19, 11.25, 1.25], "O82": [11.07, 0.33, 7.19], "O83": [8.67, 1.66, 4.22], "O84": [1.79, 11.28, 5.4], "O85": [9.98, 4.26, 1.9], "O86": [8.54, 2.22, 1.32], "O87": [6.26, 2.34, 8.23], "O88": [11.47, 4.84, 3.86], "O89": [7.74, 4.32, 6.9], "O90": [2.12, 1.01, 2.9], "Si91": [3.19, 7.68, 5.93], "Si92": [7.57, 8.34, 5.68], "Si93": [10.4, 6.05, 4.17], "Si94": [11.27, 3.71, 2.73], "Si95": [9.3, 4.13, 7.3], "Si96": [10.69, 7.78, 1.45], "Si97": [8.47, 3.89, 1.51], "Si98": [5.95, 2.17, 9.79], "Si99": [3.33, 9.64, 9.08], "Si100": [4.42, 10.41, 2.42], "Si101": [5.05, 9.92, 6.68], "Si102": [5.02, 5.05, 10.07], "Si103": [3.41, 5.94, 3.43], "Si104": [0.46, 10.37, 4.87], "Si105": [4.0, 0.22, 10.91], "Si106": [8.57, 1.3, 11.39], "Si107": [2.99, 0.63, 4.18], "Si108": [10.66, 2.5, 9.55], "C109": [5.24, 1.96, 1.4]}}, "gap_in_hse06_ev": 6.04, "gap_in_r2scan_ev": 4.88, "levels": [{"charges": "+3/+2", "above_valence_edge_in_hse06_ev": 0.02, "below_conduction_edge_in_hse06_ev": 6.02, "above_valence_edge_in_r2scan_ev": -0.56}, {"charges": "+2/+1", "above_valence_edge_in_hse06_ev": 2.83, "below_conduction_edge_in_hse06_ev": 3.21, "above_valence_edge_in_r2scan_ev": 1.89}, {"charges": "+1/0", "above_valence_edge_in_hse06_ev": 2.29, "below_conduction_edge_in_hse06_ev": 3.75, "above_valence_edge_in_r2scan_ev": 1.6}, {"charges": "0/−1", "above_valence_edge_in_hse06_ev": 4.03, "below_conduction_edge_in_hse06_ev": 2.01, "above_valence_edge_in_r2scan_ev": 3.06}, {"charges": "−1/−2", "above_valence_edge_in_hse06_ev": 4.16, "below_conduction_edge_in_hse06_ev": 1.87, "above_valence_edge_in_r2scan_ev": 3.35}, {"charges": "−2/−3", "above_valence_edge_in_hse06_ev": 5.57, "below_conduction_edge_in_hse06_ev": 0.47, "above_valence_edge_in_r2scan_ev": 4.51}, {"charges": "+2/0", "above_valence_edge_in_hse06_ev": 2.56, "below_conduction_edge_in_hse06_ev": 3.48, "above_valence_edge_in_r2scan_ev": 1.75}], "vertical_levels": [{"from_charge": "+2", "to_charge": "+1", "above_valence_edge_in_hse06_ev": 4.97, "below_conduction_edge_in_hse06_ev": 1.07}, {"from_charge": "+1", "to_charge": "+2", "above_valence_edge_in_hse06_ev": -0.63, "below_conduction_edge_in_hse06_ev": 6.67, "notes_on_hse06": ["Here it lies within the valence band."]}, {"from_charge": "+1", "to_charge": "0", "above_valence_edge_in_hse06_ev": 3.68, "below_conduction_edge_in_hse06_ev": 2.36}, {"from_charge": "0", "to_charge": "+1", "above_valence_edge_in_hse06_ev": 1.05, "below_conduction_edge_in_hse06_ev": 4.99}, {"from_charge": "0", "to_charge": "−1", "above_valence_edge_in_hse06_ev": 6.26, "below_conduction_edge_in_hse06_ev": -0.23, "notes_on_hse06": ["Here it lies within the conduction band."]}, {"from_charge": "−1", "to_charge": "0", "above_valence_edge_in_hse06_ev": 1.79, "below_conduction_edge_in_hse06_ev": 4.25}, {"from_charge": "−1", "to_charge": "−2", "above_valence_edge_in_hse06_ev": 5.38, "below_conduction_edge_in_hse06_ev": 0.66}, {"from_charge": "−2", "to_charge": "−1", "above_valence_edge_in_hse06_ev": 2.93, "below_conduction_edge_in_hse06_ev": 3.1}, {"from_charge": "−3", "to_charge": "−2", "above_valence_edge_in_hse06_ev": 2.94, "below_conduction_edge_in_hse06_ev": 3.09}], "u_by_charge_in_hse06_ev": {"+2": 2.81, "+1": -0.54, "0": 1.73, "−1": 0.14, "−2": 1.41}, "states_in_hse06": [{"charge": "+3", "unpaired_electrons": 1, "carriers": "on or beside the defect", "lowest_of_the_charges_tried_at_fermi_levels": "below 0.02 eV", "formation_energy_in_r2scan_ev": 1.56, "correction_included_in_hse06_ev": 1.69, "bonds_of_the_added_C": "O at 1.29, O at 1.43, O at 1.45 Å", "atoms_with_most_spin": [{"atom": "C109", "spin": 0.65}, {"atom": "O54", "spin": 0.13, "from_the_added_atom_angstrom": 1.3, "bonds": "C at 1.29, Hf at 2.13 Å"}], "unpaired_electrons_tried_in_either_method": [1], "starts": {"HSE06": 2, "r²SCAN": 18}, "largest_force_ev_per_angstrom": 0.008, "relaxed_positions_of_atoms_that_moved_over_0.15_angstrom": {"Hf3": [9.57, 10.24, 7.48], "Hf6": [1.64, 8.05, 2.48], "Hf8": [9.21, 9.02, 10.32], "Hf10": [7.27, 0.19, 4.88], "Hf11": [2.57, 3.65, 6.03], "Hf18": [5.07, 1.92, 7.16], "O20": [5.41, 0.03, 6.36], "O22": [6.95, 1.43, 10.88], "O24": [10.73, 6.68, 11.66], "O25": [10.72, 7.17, 2.98], "O30": [6.21, 2.15, 5.33], "O32": [2.71, 10.98, 8.86], "O33": [4.56, 3.83, 6.76], "O34": [5.04, 9.55, 8.33], "O36": [3.82, 10.66, 3.89], "O38": [9.59, 8.83, 1.11], "O40": [8.56, 10.4, 9.15], "O44": [4.1, 10.31, 10.66], "O45": [4.72, 1.24, 9.37], "O46": [3.94, 9.13, 6.05], "O48": [1.01, 9.5, 3.68], "O49": [2.98, 8.15, 9.28], "O53": [9.81, 2.79, 8.07], "O54": [5.84, 0.95, 3.49], "O58": [3.27, 9.0, 1.88], "O62": [3.08, 4.63, 4.39], "O63": [4.0, 1.63, 4.75], "O64": [3.06, 1.92, 7.26], "O67": [1.84, 4.91, 7.2], "O70": [2.37, 6.23, 2.34], "O71": [0.47, 1.81, 8.9], "O72": [9.56, 1.42, 10.26], "O73": [8.71, 0.3, 6.25], "O87": [6.54, 2.45, 8.39], "Si99": [3.7, 9.53, 9.28], "Si100": [4.31, 9.79, 2.68], "Si105": [3.56, 0.27, 10.0], "Si107": [2.99, 0.45, 4.13], "C109": [5.33, 1.88, 4.23]}}, {"charge": "+2", "unpaired_electrons": 0, "carriers": "on or beside the defect", "lowest_of_the_charges_tried_at_fermi_levels": "above 0.02 eV and below 2.56 eV", "formation_energy_in_r2scan_ev": 1.0, "correction_included_in_hse06_ev": 0.94, "bonds_of_the_added_C": "O at 1.11, Si at 2.03 Å", "other_minima": [{"uncorrected_energy_over_this_in_hse06_ev": 0.49, "unpaired_electrons": 0}], "unpaired_electrons_tried_in_either_method": [0, 2], "starts": {"HSE06": 2, "r²SCAN": 30}, "largest_force_ev_per_angstrom": 0.035, "relaxed_positions_of_atoms_that_moved_over_0.15_angstrom": {"Hf16": [1.45, 1.02, 7.48], "O23": [5.82, 9.86, 2.43], "O32": [2.69, 11.0, 8.89], "O34": [4.97, 9.58, 8.29], "O36": [4.13, 11.08, 4.07], "O44": [3.93, 10.08, 10.68], "O45": [4.72, 1.07, 10.01], "O46": [3.9, 9.17, 5.98], "O50": [2.98, 7.38, 4.38], "O54": [4.94, 1.92, 1.66], "O58": [3.21, 9.65, 1.99], "O70": [2.54, 6.44, 2.15], "O76": [2.44, 0.8, 11.15], "O90": [2.25, 0.89, 2.88], "Si99": [3.61, 9.5, 9.19], "Si100": [4.39, 10.42, 2.63], "Si105": [3.47, 0.12, 10.17], "C109": [4.7, 0.83, 1.68]}}, {"charge": "+1", "unpaired_electrons": 1, "carriers": "on or beside the defect", "formation_energy_in_r2scan_ev": 2.89, "correction_included_in_hse06_ev": 0.29, "bonds_of_the_added_C": "O at 1.17, Si at 1.98, Si at 2.02 Å", "atoms_with_most_spin": [{"atom": "O54", "spin": 0.38, "from_the_added_atom_angstrom": 1.2, "bonds": "C at 1.17 Å"}, {"atom": "C109", "spin": 0.26}, {"atom": "Si100", "spin": 0.1, "from_the_added_atom_angstrom": 2.0, "bonds": "O at 1.56, O at 1.56, O at 1.60, C at 1.98 Å"}], "unpaired_electrons_tried_in_either_method": [1], "starts": {"HSE06": 1, "r²SCAN": 19}, "largest_force_ev_per_angstrom": 0.034, "relaxed_positions_of_atoms_that_moved_over_0.15_angstrom": {"O36": [4.05, 11.03, 4.0], "O54": [5.12, 1.34, 1.48], "O58": [3.25, 9.36, 2.01], "Si100": [4.36, 10.27, 2.62], "Si105": [3.9, 0.3, 10.75], "C109": [4.58, 0.35, 1.18]}}, {"charge": "0", "unpaired_electrons": 0, "carriers": "on or beside the defect", "lowest_of_the_charges_tried_at_fermi_levels": "above 2.56 eV and below 4.03 eV", "formation_energy_in_r2scan_ev": 4.49, "bonds_of_the_added_C": "O at 1.22, Si at 1.87, Si at 1.90 Å", "unpaired_electrons_tried_in_either_method": [0, 2], "starts": {"HSE06": 1, "r²SCAN": 29}, "largest_force_ev_per_angstrom": 0.016, "relaxed_positions_of_atoms_that_moved_over_0.15_angstrom": {"O22": [7.28, 1.65, 10.51], "O23": [5.84, 9.6, 2.68], "O36": [4.07, 11.02, 4.01], "O45": [4.84, 1.09, 9.67], "O54": [5.27, 1.28, 1.39], "Si100": [4.43, 10.34, 2.57], "Si105": [3.98, 0.33, 10.8], "C109": [4.64, 0.27, 1.13]}}, {"charge": "−1", "unpaired_electrons": 1, "carriers": "on or beside the defect", "lowest_of_the_charges_tried_at_fermi_levels": "above 4.03 eV and below 4.16 eV", "formation_energy_in_r2scan_ev": 7.55, "correction_included_in_hse06_ev": 0.14, "bonds_of_the_added_C": "O at 1.37, Hf at 2.18, Hf at 2.27, Hf at 2.31 Å", "atoms_with_most_spin": [{"atom": "C109", "spin": 0.6}, {"atom": "O69", "spin": 0.17, "from_the_added_atom_angstrom": 1.4, "bonds": "C at 1.37, Hf at 2.10, Hf at 2.13 Å"}], "unpaired_electrons_tried_in_either_method": [1, 3], "starts": {"HSE06": 1, "r²SCAN": 24}, "largest_force_ev_per_angstrom": 0.028, "relaxed_positions_of_atoms_that_moved_over_0.15_angstrom": {"Hf1": [7.5, 9.15, 1.87], "Hf2": [6.75, 6.07, 3.45], "Hf3": [9.66, 10.2, 7.4], "Hf5": [10.49, 5.7, 10.03], "Hf6": [1.7, 8.25, 2.38], "Hf7": [10.59, 1.65, 5.8], "Hf8": [8.93, 8.88, 10.16], "Hf9": [7.2, 6.47, 11.24], "Hf15": [5.96, 5.46, 7.06], "Hf17": [9.81, 0.57, 2.96], "O19": [6.57, 9.67, 6.13], "O21": [6.04, 5.47, 9.11], "O23": [5.62, 9.42, 2.28], "O24": [10.94, 6.44, 11.78], "O25": [10.42, 7.26, 2.92], "O27": [6.9, 7.18, 6.8], "O29": [9.85, 3.61, 5.82], "O31": [7.33, 3.93, 2.86], "O35": [10.11, 5.46, 7.9], "O38": [9.45, 8.59, 0.74], "O40": [8.52, 10.36, 8.98], "O42": [8.77, 6.8, 9.96], "O47": [4.85, 5.97, 3.08], "O50": [3.05, 7.3, 4.4], "O51": [5.36, 5.83, 11.49], "O52": [6.42, 5.01, 5.11], "O53": [9.89, 2.74, 8.09], "O55": [0.5, 8.46, 0.86], "O56": [7.17, 7.87, 4.25], "O57": [0.9, 2.36, 5.96], "O58": [3.06, 9.52, 2.05], "O59": [7.43, 6.94, 1.77], "O60": [11.06, 0.51, 1.46], "O62": [2.78, 4.65, 4.22], "O65": [8.81, 5.55, 4.2], "O66": [5.16, 3.38, 10.51], "O68": [7.84, 4.45, 0.33], "O69": [9.06, 10.03, 3.03], "O70": [2.34, 6.39, 2.2], "O71": [0.56, 1.84, 9.0], "O72": [9.71, 1.31, 10.34], "O73": [8.76, 0.33, 6.34], "O74": [10.27, 8.52, 8.58], "O75": [10.71, 3.78, 10.3], "O77": [8.92, 8.81, 6.12], "O78": [11.13, 2.24, 3.65], "O79": [10.86, 11.34, 4.8], "O80": [7.21, 8.54, 11.08], "O81": [7.86, 10.82, 0.68], "O83": [8.77, 1.78, 4.32], "O85": [9.79, 3.8, 2.01], "O86": [8.33, 1.85, 1.39], "O88": [11.38, 4.93, 3.68], "O89": [7.84, 4.3, 7.03], "Si92": [7.45, 8.3, 5.79], "Si96": [10.61, 7.6, 1.32], "Si97": [8.27, 3.53, 1.58], "Si102": [4.92, 4.96, 10.21], "Si106": [8.44, 1.08, 11.3], "C109": [8.07, -0.82, 3.38]}}, {"charge": "−2", "unpaired_electrons": 0, "carriers": "on or beside the defect", "lowest_of_the_charges_tried_at_fermi_levels": "above 4.16 eV and below 5.57 eV", "formation_energy_in_r2scan_ev": 10.91, "correction_included_in_hse06_ev": 0.6, "bonds_of_the_added_C": "O at 1.48, Hf at 2.08, Hf at 2.17, Hf at 2.19 Å", "unpaired_electrons_tried_in_either_method": [0, 2], "starts": {"HSE06": 1, "r²SCAN": 31}, "largest_force_ev_per_angstrom": 0.017, "relaxed_positions_of_atoms_that_moved_over_0.15_angstrom": {"Hf1": [7.6, 9.3, 1.95], "Hf2": [6.79, 6.11, 3.46], "Hf3": [9.68, 10.22, 7.42], "Hf5": [10.48, 5.72, 10.03], "Hf6": [1.7, 8.24, 2.39], "Hf7": [10.59, 1.64, 5.75], "Hf8": [8.94, 8.93, 10.19], "Hf9": [7.22, 6.54, 11.27], "Hf15": [5.97, 5.43, 7.05], "Hf17": [9.74, 0.49, 2.93], "O19": [6.61, 9.66, 6.25], "O21": [6.05, 5.43, 9.08], "O23": [5.67, 9.45, 2.3], "O24": [10.98, 6.46, 11.76], "O27": [6.91, 7.16, 6.87], "O29": [9.86, 3.62, 5.79], "O30": [6.53, 2.22, 5.26], "O31": [7.35, 3.95, 2.83], "O34": [4.78, 9.81, 8.33], "O35": [10.08, 5.48, 7.89], "O38": [9.47, 8.61, 0.77], "O40": [8.54, 10.4, 9.0], "O42": [8.79, 6.84, 9.98], "O47": [4.88, 5.99, 3.08], "O50": [3.08, 7.29, 4.41], "O51": [5.39, 5.84, 11.47], "O52": [6.46, 5.02, 5.1], "O53": [9.93, 2.77, 8.07], "O55": [0.54, 8.49, 0.85], "O56": [7.16, 7.86, 4.35], "O58": [3.12, 9.43, 2.06], "O59": [7.46, 6.99, 1.78], "O60": [11.02, 0.46, 1.43], "O62": [2.82, 4.64, 4.22], "O65": [8.85, 5.57, 4.18], "O66": [5.19, 3.37, 10.51], "O68": [7.9, 4.5, 0.3], "O69": [9.16, 9.93, 3.15], "O70": [2.36, 6.38, 2.22], "O73": [8.8, 0.33, 6.35], "O74": [10.32, 8.56, 8.63], "O77": [8.96, 8.73, 6.22], "O78": [11.15, 2.22, 3.6], "O79": [10.89, 11.35, 4.8], "O80": [7.2, 8.56, 11.03], "O81": [7.97, 10.85, 0.65], "O83": [8.81, 1.76, 4.33], "O85": [9.82, 3.85, 2.0], "O86": [8.35, 1.9, 1.33], "O88": [11.41, 4.9, 3.7], "O89": [7.85, 4.27, 7.02], "Si92": [7.47, 8.28, 5.88], "Si96": [10.65, 7.62, 1.32], "Si97": [8.3, 3.57, 1.55], "Si102": [4.96, 4.95, 10.21], "Si106": [8.49, 1.12, 11.27], "C109": [8.07, -0.82, 3.44]}}, {"charge": "−3", "unpaired_electrons": 1, "carriers": "on or beside the defect", "lowest_of_the_charges_tried_at_fermi_levels": "above 5.57 eV", "formation_energy_in_r2scan_ev": 15.41, "correction_included_in_hse06_ev": 1.44, "bonds_of_the_added_C": "Hf at 2.05, Hf at 2.12, Hf at 2.22 Å", "atoms_with_most_spin": [{"atom": "C109", "spin": 0.67}, {"atom": "O69", "spin": 0.14, "from_the_added_atom_angstrom": 2.4, "bonds": "Hf at 1.95, Hf at 2.01 Å"}], "unpaired_electrons_tried_in_either_method": [1], "starts": {"HSE06": 1, "r²SCAN": 25}, "largest_force_ev_per_angstrom": 0.019, "relaxed_positions_of_atoms_that_moved_over_0.15_angstrom": {"Hf1": [7.71, 9.44, 2.19], "Hf2": [6.8, 6.15, 3.39], "Hf3": [9.69, 10.24, 7.42], "Hf4": [7.98, 3.69, 4.83], "Hf5": [10.52, 5.71, 10.08], "Hf6": [1.67, 8.28, 2.36], "Hf8": [8.83, 8.91, 10.17], "Hf9": [7.19, 6.47, 11.18], "Hf10": [7.27, 0.42, 5.14], "Hf15": [5.99, 5.48, 7.0], "Hf17": [9.7, 0.34, 2.97], "Hf18": [4.97, 2.12, 6.65], "O19": [6.58, 9.72, 6.17], "O21": [6.04, 5.42, 9.05], "O22": [7.16, 1.6, 10.54], "O23": [5.7, 9.41, 2.27], "O24": [11.05, 6.47, 11.79], "O25": [10.58, 7.26, 2.91], "O26": [0.55, 6.68, 8.78], "O27": [6.9, 7.21, 6.74], "O28": [11.52, 9.39, 6.55], "O29": [9.89, 3.67, 5.81], "O30": [6.52, 2.31, 5.31], "O31": [7.36, 3.97, 2.81], "O33": [4.53, 4.08, 6.54], "O34": [4.79, 9.82, 8.32], "O35": [10.13, 5.49, 7.91], "O38": [9.39, 8.54, 0.72], "O40": [8.54, 10.42, 8.97], "O42": [8.86, 6.78, 10.0], "O47": [4.88, 6.02, 3.06], "O50": [3.09, 7.29, 4.42], "O51": [5.35, 5.76, 11.46], "O52": [6.47, 5.06, 5.06], "O53": [9.91, 2.8, 8.09], "O55": [0.49, 8.57, 0.84], "O56": [7.23, 7.97, 4.22], "O57": [0.92, 2.39, 5.94], "O58": [3.14, 9.41, 2.06], "O59": [7.4, 6.92, 1.68], "O60": [10.95, 0.55, 1.44], "O62": [2.82, 4.66, 4.19], "O65": [8.85, 5.61, 4.16], "O66": [5.19, 3.34, 10.47], "O68": [7.91, 4.43, 0.26], "O69": [9.48, 9.86, 3.06], "O70": [2.35, 6.42, 2.22], "O72": [9.72, 1.34, 10.28], "O73": [8.86, 0.33, 6.3], "O74": [10.25, 8.53, 8.6], "O77": [8.94, 8.83, 6.15], "O78": [11.22, 2.24, 3.65], "O79": [10.93, 11.35, 4.83], "O80": [7.04, 8.4, 10.67], "O81": [7.96, 10.77, 0.58], "O83": [8.85, 1.83, 4.37], "O85": [9.8, 3.8, 2.03], "O86": [8.3, 1.88, 1.29], "O88": [11.4, 4.92, 3.7], "O89": [7.87, 4.33, 7.01], "Si95": [9.45, 4.18, 7.31], "Si96": [10.63, 7.65, 1.31], "Si97": [8.3, 3.54, 1.52], "Si102": [4.94, 4.91, 10.17], "Si106": [8.47, 1.07, 11.26], "C109": [7.6, -0.34, 3.26]}}]}